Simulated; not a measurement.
{"formula": "ZnGa2SeS3", "space_group": "P1", "property": "Raman spectrum", "method": {"name": "harmonic modes at Γ, from force constants, Born charges and Raman tensors by perturbation theory in r²SCAN, with Placzek's formula for a powder's areas at 532 nm and 300 K, off resonance", "program": "The DFT code, with our own scripts for the modes, their symmetries and their areas", "known_error": "In our tests on 40 insulators, half of 110 measured Raman lines were met within 1.4%, and nine in ten within 7%; the line of largest area was the one that is measured strongest in 8 of 10 crystals (whose spectra we took from memory), and no efficiency was set against a measured one."}, "notes": ["Strongest means of largest area. Widths aren't calculated, and a narrow line may stand taller.", "Only a few kinds of bond are examined in naming a mode's motion, so it may also stretch others.", "Stability away from Γ wasn't calculated.", "The remaining notes are on the crystal's structure and ground state.", "The gap in r²SCAN is typically 20 to 30% too narrow, by our tests."], "caution": "Some of these results are doubtful; see the notes after them.", "values": {"lines_allowed_by_symmetry": 18, "strongest_line_cm-1": 215, "strongest_line_percent_of_area": 29, "strongest_line_efficiency_1e-9_per_cm_per_sr": 670, "total_efficiency_1e-9_per_cm_per_sr": 2300, "lines": [{"frequency_cm-1": 96, "symmetry": "A", "area_percent_of_strongest": 14, "kinetic_energy_and_motion": "Zn 34%, Se 29%, Ga 22%"}, {"frequency_cm-1": 105, "symmetry": "A", "area_percent_of_strongest": 8, "kinetic_energy_and_motion": "Ga 34%, Zn 32%, S 20%"}, {"frequency_cm-1": 107, "symmetry": "A", "area_percent_of_strongest": 4, "kinetic_energy_and_motion": "Zn 52%, Ga 28%, S 16%"}, {"frequency_cm-1": 125, "symmetry": "A", "area_percent_of_strongest": 14, "kinetic_energy_and_motion": "Ga 57%, Se 23%"}, {"frequency_cm-1": 136, "symmetry": "A", "area_percent_of_strongest": 14, "kinetic_energy_and_motion": "Ga 51%, S 27%, Zn 19%"}, {"frequency_cm-1": 160, "symmetry": "A", "area_percent_of_strongest": 30, "kinetic_energy_and_motion": "Ga 50%, S 34%"}, {"frequency_cm-1": 198, "symmetry": "A", "area_percent_of_strongest": 90, "kinetic_energy_and_motion": "Se 34%, S 30%, Zn 24%"}, {"frequency_cm-1": 215, "symmetry": "A", "area_percent_of_strongest": 100, "kinetic_energy_and_motion": "S 40%, Se 38%, Zn 15%"}, {"frequency_cm-1": 242, "symmetry": "A", "area_percent_of_strongest": 8, "kinetic_energy_and_motion": "Se 55%, Ga 38%"}, {"frequency_cm-1": 254, "symmetry": "A", "area_percent_of_strongest": 6, "kinetic_energy_and_motion": "S 45%, Ga 26%"}, {"frequency_cm-1": 256, "symmetry": "A", "area_percent_of_strongest": 7, "kinetic_energy_and_motion": "S 50%, Ga 26%, Zn 19%; stretches Zn–S"}, {"frequency_cm-1": 270, "symmetry": "A", "area_percent_of_strongest": 8, "kinetic_energy_and_motion": "S 44%, Ga 32%, Zn 21%; stretches Zn–S"}, {"frequency_cm-1": 315, "symmetry": "A", "area_percent_of_strongest": 18, "kinetic_energy_and_motion": "S 84%; stretches Ga–S and Zn–S"}, {"frequency_cm-1": 320, "symmetry": "A", "area_percent_of_strongest": 6, "kinetic_energy_and_motion": "S 67%, Ga 32%; stretches Ga–S"}, {"frequency_cm-1": 334, "symmetry": "A", "area_percent_of_strongest": 4, "kinetic_energy_and_motion": "S 82%, Ga 16%; stretches Ga–S"}, {"frequency_cm-1": 347, "symmetry": "A", "area_percent_of_strongest": 3, "kinetic_energy_and_motion": "S 81%, Ga 18%; stretches Ga–S"}, {"frequency_cm-1": 353, "symmetry": "A", "area_percent_of_strongest": 3, "kinetic_energy_and_motion": "S 90%; stretches Ga–S"}, {"frequency_cm-1": 355, "symmetry": "A", "area_percent_of_strongest": 4, "kinetic_energy_and_motion": "S 82%, Ga 17%; stretches Ga–S"}], "optical_modes_by_where_symmetry_allows_them": {"Raman and infrared": "18A"}, "mean_electronic_permittivity": 5.8}, "structure": {"cell": {"a": 5.367, "b": 5.395, "c": 6.439, "alpha": 113.85, "beta": 113.92, "gamma": 90.7}, "sites": [["Zn", "1a", 0, 0, 0], ["Ga", "1a", 0.5099, 0.4934, 0.0032], ["Ga", "1a", 0.7643, 0.2554, 0.5097], ["Se", "1a", 0.3805, 0.8648, 0.2775], ["S", "1a", 0.1361, 0.1239, 0.7465], ["S", "1a", 0.6237, 0.6164, 0.7463], ["S", "1a", 0.8846, 0.3821, 0.2589]], "relaxed_in": "r²SCAN", "starting_structure": "a calculated one from the Open Quantum Materials Database"}, "ground_state": {"method": "r²SCAN", "program": "dft", "energy_above_hull_meV_per_atom": 4, "magnetic_order": "none"}, "notes_on_the_results": {"notes": ["The line at 198 cm⁻¹ is 90% as strong as the strongest, so a small error could make them change places.", "In the vibration at 215 cm⁻¹, with the largest move of an atom taken as 0.1 Å, the first-order changes of length include +0.01 to +0.03 Å for Ga–S (2.28 to 2.30 Å long), +0.03 to +0.07 Å for Zn–S (2.34 to 2.35 Å long), +0.06 to +0.09 Å for Ga–Se (2.40 Å long) and −0.13 Å for Zn–Se (2.45 Å long).", "For the three strongest lines, the sites with at least 15% of the kinetic energy are: Se (38%), S3 (18%) and Zn (15%) in the A line at 215 cm⁻¹; Se (34%) and Zn (24%) in the A line at 198 cm⁻¹; Ga2 (43%) and S3 (26%) in the A line at 160 cm⁻¹. An element's sites are numbered in the structure's order.", "With a least direct gap of only 2.60 eV in r²SCAN, the Raman strengths are rough, and in our test a gap of 1.2 eV gave ZnO the wrong strongest line. They grow fast as a gap narrows, so any error in the gap shows in them, and a laser of 2.33 eV that is near the real gap, or above it, gives other strengths, by resonance.", "Polar modes are given at their transverse frequencies, with only the Raman area that is scattered within about 15 cm⁻¹ of those. Their longitudinal and oblique waves scatter at other frequencies, up to 387 cm⁻¹, and are left out of the lines, the total and the shares."]}, "run_times": {"this_property": ["r²SCAN DFPT Γ-point phonons, permittivity and Born charges with their ground state (7 atoms, 100 k-points, further k-points of its own for the field's response): 53 s on 16 vCPUs (AMD EPYC).", "r²SCAN DFPT Raman tensors and χ⁽²⁾ with their ground state (7 atoms, 100 k-points, 294-point k-mesh for the density and further k-points of its own for the field's response): 4.0 min on 16 vCPUs (Intel Xeon).", "Together these used 78 vCPU-minutes."]}}